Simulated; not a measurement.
{"formula": "CoIr2Zn", "space_group": "R3m", "property": "plasma frequency and Fermi velocity", "method": {"name": "r²SCAN", "program": "The DFT code and BoltzTraP2 26.3.1", "known_error": "In our tests on 28 metals, its plasma frequencies missed the measured ones by 13% in the median and were mostly too high, most of all in the magnets Fe and FeSn, at 1.7 and 2.6 times the measured."}, "notes": ["BoltzTraP2 interpolated the bands from 420 irreducible k-points. The sums over the Fermi surface are at 300 K, without spin–orbit coupling. The plasma frequency is Drude's, unscreened. All electrons are taken to have one mean free path λ, which isn't calculated. Correlations that make electrons heavier are left out.", "These are the figures of the magnetic order that is given, and can change much with that order.", "The remaining notes are on the crystal's structure and ground state.", "r²SCAN puts the magnetic metals Cr, Fe and Co too low in energy beside many of their compounds, so one that has been made can seem unstable, most of all where that element is among its competing phases.", "r²SCAN can give a metal moments that are too large, or that the real one lacks, and can choose the wrong order."], "values": {"plasma_frequency_eV": 6.08, "rms_fermi_velocity_1e5_m_per_s": 5.49, "resistivity_times_mean_free_path_1e-16_ohm_m2": 8.62, "lowest_plasma_frequency_eV": 4.53, "highest_plasma_frequency_eV": 6.72, "resistivity_times_mean_free_path_along_best_axis_1e-16_ohm_m2": 7.01, "resistivity_times_mean_free_path_along_worst_axis_1e-16_ohm_m2": 15.9, "spin_polarisation_of_current_percent": 23}, "structure": {"cell": {"a": 2.709, "c": 25.184}, "sites": [["Co", "3a", 0, 0, 0], ["Ir", "3a", 0, 0, 0.4146], ["Ir", "3a", 0, 0, 0.5852], ["Zn", "3a", 0, 0, 0.1667]], "relaxed_in": "r²SCAN", "starting_structure": "a calculated one from the Alexandria database"}, "ground_state": {"method": "r²SCAN", "program": "dft", "energy_above_hull_meV_per_atom": 36, "magnetic_order": "ferromagnetic"}, "notes_on_the_results": {"notes": ["The plasma frequency is 6.72 eV in the ab plane and 4.53 along c, with a root mean square of 6.08.", "The resistivity times λ is 7.01 × 10⁻¹⁶ Ω m² in the ab plane and 15.9 along c, with a harmonic mean of 8.62.", "The mean plasma frequency is 4.76 eV for the majority spin and 3.78 eV for the minority spin, which add in squares. In these sums the two spins have 0.18 and 0.45 states per eV and atom, with root-mean-square velocities of 8.10 and 4.02 × 10⁵ m/s. With one relaxation time, the current's spin polarisation is 23%, in favour of the majority spin."]}, "run_times": {"this_property": ["r²SCAN single point with band energies, 3 runs (4 atoms, 4,563 k-points, spin-polarised): from 18 s (bands at 160 k-points) to 27 s (bands at 420 k-points) on 16 vCPUs (AMD EPYC), summing to 69 s.", "BoltzTraP2, band interpolation and Boltzmann transport, 2 runs (4 atoms, 11 bands): 18 s (160 irreducible k-points) and 19 s (420 irreducible k-points) on 4 vCPUs (AMD EPYC).", "Together these used 21 vCPU-minutes."]}}